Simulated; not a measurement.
{"conductor": "TiSi2 (C54)", "space_group": "Fddd", "boundary": "(131) twin boundary", "disorientation_deg": 67, "guest": "Al in place of Si", "series": ["The resistance that guests add to the (131) twin boundary of TiSi2 (C54)", "The resistance that Al adds to conductors' grain boundaries"], "method": "Landauer transmission at zero bias between two semi-infinite perfect crystals, from plane-wave PAW DFT in our DFT code, in r²SCAN, PBEsol and LAK (the meta-GGA of Lebeda, Aschebrock and Kümmel), all on one structure. The junction's potential comes from a slab of 132 atoms, with about 15 Å or more of each crystal, k-points that span 38 Å or more, a Gaussian smearing of 0.1 eV and no search for lower electronic states. Each crystal's potential comes from a bulk run of its own. The plane waves fade out smoothly around 360 eV in r²SCAN, 330 eV in PBEsol and 570 eV in LAK. The conductance per area, G, is averaged over the electrons' energies at 300 K, with the atoms at rest, and is summed over 788 inequivalent k-points in r²SCAN, which the program refined. With G₁ and G₂ the perfect crystals' ballistic conductances, the specific resistance is 1/G − (1/G₁ + 1/G₂)/2, a formula that takes the arriving electrons' directions to be randomised. 1 fΩ m² is 10⁻¹⁵ Ω m². Those sizes and methods are of the cell with 2.74 guests per nm². The clean boundary has the same cutoffs, in its own repeat.", "structure_found_by": "The clean boundary is flat, ordered and at 0 K. 1,175 trials on interatomic potentials, ranked by the learned potential PET-MAD, proposed its forms, at the crystal's own composition. r²SCAN relaxed the best in a periodic bicrystal, whose boundaries are about 14 Å apart, and this is the lowest that ended soundly, or the simplest that ties with it. It was then set between two perfect crystals at r²SCAN's lattice, which were held at the offset of that bicrystal's grains, and r²SCAN relaxed the 21 Å between them again, in a slab with about 7 Å or more of each. At 1.37 guests per nm², a learned potential proposed the guest's sites, r²SCAN relaxed 13 of them, and the lowest sound one was taken. Each denser cell starts from that site in a smaller repeat, with no new search, so it needn't be the lowest form at its coverage, and whether it would form wasn't calculated. Every cell was relaxed as a bicrystal with guests at one of its two boundaries, whose grains could part and slide, and then between perfect crystals as the clean one was. The guests are an ordered array, and not a random one. The dilute guest had no moment over 0.1 μB, so no cell has spin.", "tests": "On 15 ordered grain boundaries in 11 conductors, 25 Å of each crystal in the slab changed the resistance by at most 0.5%. Relaxing a region about 10 Å thicker around each of those boundaries changed its resistance by at most 2%. As a second code, SIESTA with TBtrans repeated 200 of our smaller ordered boundaries in PBEsol, on the same structures and by the same formula. Of those, 95 had a guest, and 183 were drawn at random. It gave no result on 2 more. Our DFT code's whole resistance differed from SIESTA's by a median 1.3%, and by at most 20%. In seven null tests, in which the guest was the host's own atom in a shaken supercell, the resistance came within 1.5% of the clean boundary's, and our margin for a real change is twice that. Without the refined run, what the guests add in the main method moved by a median 0.2% of the clean boundary's resistance, and by at most 3%, in 51 cells of 19 cases. A null test at copper's coherent twin was then 3.6% off, so without that run the margin is 7% at a boundary that reflects under a tenth.", "lab_check": "We found no usable measurement of what a known amount of an impurity adds to a boundary's resistance. On elemental metals' clean boundaries this method missed its lab check, as in earlier studies, since real polycrystals resisted up to several times as much.", "the_dilute_site": {"about": "In r²SCAN, PBEsol and RPBE, on r²SCAN's structures, scaled to each method's lattice, at a fixed length and at 0 K. A negative energy favours the boundary over the guest's lowest such site in the bulk. In 20 tests, twice the area moved such an energy by about 0.04 eV on average (3 to 6% of the mean size), and by 0.2 eV at most. The lab check above isn't of these energies.", "sort": "in place of Si", "distance_from_the_boundary's_plane_A": 0.39, "segregation_energy_eV": {"r²SCAN": -0.21, "PBEsol": -0.26, "RPBE": -0.21}}, "by_coverage": [{"guests_per_nm2": 1.37, "guests'_spacing_along_their_rows_and_between_those_A": [8.3, 8.8], "doubts": ["Some of these results are doubtful; see the notes after them."], "results": {"r²SCAN": {"specific_resistance_fOhm_m2": 1.72, "conductance_per_fOhm_m2": 0.3011, "perfect_crystal's_ballistic_conductance_per_fOhm_m2": 0.624, "percent_of_channels_reflected": 51.7, "program's_estimate_of_the_k_sum's_error_in_the_conductance_percent": 0.7}, "PBEsol": {"specific_resistance_fOhm_m2": 1.7, "conductance_per_fOhm_m2": 0.3025, "perfect_crystal's_ballistic_conductance_per_fOhm_m2": 0.623, "percent_of_channels_reflected": 51.5, "program's_estimate_of_the_k_sum's_error_in_the_conductance_percent": 0.7}, "LAK": {"specific_resistance_fOhm_m2": 1.7, "conductance_per_fOhm_m2": 0.3042, "perfect_crystal's_ballistic_conductance_per_fOhm_m2": 0.628, "percent_of_channels_reflected": 51.6, "program's_estimate_of_the_k_sum's_error_in_the_conductance_percent": 0.7}}, "clean_boundary's_specific_resistance_fOhm_m2": {"r²SCAN": 1.94, "PBEsol": 1.92, "LAK": 1.91}, "added_resistance_fOhm_m2": {"r²SCAN": -0.22, "PBEsol": -0.22, "LAK": -0.21}, "added_as_percent_of_the_clean": {"r²SCAN": -12, "PBEsol": -11, "LAK": -11}, "agreement": "All 3 methods with a value have it lower the resistance, by 11% to 12%.", "in_r²SCAN": {"guest's_neighbours_within_1.25_times_its_shortest_bonds_A": {"Si": [2.54, 2.56, 2.6, 2.67, 2.87, 2.95, 2.96, 3.1], "Ti": [2.67, 2.76, 2.77, 2.77]}, "widening_over_the_clean_boundary_A": 0.04, "grains'_slide_from_the_start_A": 0.07, "largest_change_in_a_distance_under_3.5_A_from_the_start_A": 0.08, "guest's_Bader_charge_e": 1.16}, "notes_on_the_results": {"doubts": ["In r²SCAN and PBEsol and LAK this cell or the clean one lacks the second, refined self-consistent run, so their difference is less sure."]}}, {"guests_per_nm2": 2.74, "guests'_spacing_along_their_rows_and_between_those_A": [4.9, 7.5], "doubts": ["Some of these results are doubtful; see the notes after them."], "results": {"r²SCAN": {"specific_resistance_fOhm_m2": 1.57, "conductance_per_fOhm_m2": 0.3152, "perfect_crystal's_ballistic_conductance_per_fOhm_m2": 0.624, "percent_of_channels_reflected": 49.5, "program's_estimate_of_the_k_sum's_error_in_the_conductance_percent": 0.6}, "PBEsol": {"specific_resistance_fOhm_m2": 1.56, "conductance_per_fOhm_m2": 0.3158, "perfect_crystal's_ballistic_conductance_per_fOhm_m2": 0.623, "percent_of_channels_reflected": 49.3, "program's_estimate_of_the_k_sum's_error_in_the_conductance_percent": 0.6}, "LAK": {"specific_resistance_fOhm_m2": 1.55, "conductance_per_fOhm_m2": 0.3181, "perfect_crystal's_ballistic_conductance_per_fOhm_m2": 0.629, "percent_of_channels_reflected": 49.4, "program's_estimate_of_the_k_sum's_error_in_the_conductance_percent": 0.7}}, "clean_boundary's_specific_resistance_fOhm_m2": {"r²SCAN": 1.94, "PBEsol": 1.92, "LAK": 1.91}, "added_resistance_fOhm_m2": {"r²SCAN": -0.37, "PBEsol": -0.36, "LAK": -0.36}, "added_as_percent_of_the_clean": {"r²SCAN": -19, "PBEsol": -19, "LAK": -19}, "agreement": "All 3 methods with a value have it lower the resistance, by 19%.", "in_r²SCAN": {"guest's_neighbours_within_1.25_times_its_shortest_bonds_A": {"Si": [2.53, 2.57, 2.6, 2.68, 2.82, 2.87, 3.0, 3.11], "Ti": [2.69, 2.75, 2.78, 2.81]}, "widening_over_the_clean_boundary_A": 0.09, "grains'_slide_from_the_start_A": 0.19, "largest_change_in_a_distance_under_3.5_A_from_the_start_A": 0.21, "guest's_Bader_charge_e": 1.2}, "notes_on_the_results": {"doubts": ["In r²SCAN and PBEsol and LAK this cell or the clean one lacks the second, refined self-consistent run, so their difference is less sure."]}}], "the_boundary": {"about": "In r²SCAN, for the clean boundary in the periodic bicrystal. A bond joins unlike atoms within 3.47 Å. An atom is disturbed if its neighbours lie, as a root mean square, over a tenth of the shortest bond from their places in either grain.", "lattice_constants_A": [4.779, 8.228, 8.521], "energy_J_m2": 0.543, "excess_volume_A3_per_A2": -0.03, "repeat's_area_A2": 36.6, "the_boundary's_plane_is": "no mirror or glide plane", "disturbed_atoms_per_nm2": 32.8, "net_bonds_missing_per_nm2": 2.7, "shortest_distances_A": {"bicrystal": {"Si–Si": 2.42, "Si–Ti": 2.49, "Ti–Ti": 3.11}, "bulk": {"Si–Si": 2.52, "Si–Ti": 2.55, "Ti–Ti": 3.19}}}, "structure_at_2.74_guests_per_nm2": {"guest's_place_among_the_atoms_between_counted_from_0": 28, "repeat_in_the_plane_A": [[4.885, 0.0, 0.0], [1.3787, 7.4844, 0.0]], "lower_crystal": {"fills_the_heights_below_A": 2.974, "vectors_A": [[-4.885, 0.0, 0.0], [-1.3787, -7.4844, 0.0], [-2.5475, -3.482, 2.2912]], "atoms_A": [["Ti", 2.501, 3.427, 12.426], ["Ti", 3.775, 4.037, 9.562], ["Si", 5.049, 3.913, 5.581], ["Si", 5.049, 5.383, 7.815], ["Si", 3.775, 2.511, 7.242], ["Si", 3.775, 5.564, 11.881]]}, "atoms_between_A": [["Si", 3.88, 4.862, 3.237], ["Ti", 5.05, 2.388, 3.262], ["Si", 2.71, 7.393, 3.294], ["Si", 1.437, 5.999, 4.957], ["Ti", 2.606, 3.519, 4.987], ["Si", 3.775, 1.043, 5.013], ["Si", 1.334, 1.38, 5.525], ["Ti", 3.878, 6.387, 5.55], ["Si", 5.05, 3.914, 5.579], ["Si", 3.776, 2.507, 7.234], ["Ti", 0.061, 0.033, 7.275], ["Si", 2.607, 5.045, 7.304], ["Si", 5.049, 5.389, 7.825], ["Ti", 1.33, 2.906, 7.84], ["Si", 2.502, 0.421, 7.876], ["Si", 2.601, 6.504, 9.54], ["Ti", 3.767, 4.041, 9.547], ["Si", 4.94, 1.554, 9.569], ["Si", 2.504, 1.918, 10.087], ["Si", 1.326, 4.412, 10.164], ["Ti", 5.045, 6.903, 10.206], ["Ti", 1.278, 0.56, 11.808], ["Si", 4.904, 3.063, 11.827], ["Si", 3.749, 5.523, 11.945], ["Si", 3.736, 1.012, 12.352], ["Si", 1.337, 5.819, 12.444], ["Ti", 2.431, 3.39, 12.446], ["Si", 0.897, 1.948, 14.116], ["Al", 3.393, 6.839, 14.164], ["Ti", 4.785, 4.394, 14.186], ["Ti", 3.365, 1.588, 14.822], ["Si", 5.815, 6.633, 14.853], ["Si", 2.327, 4.018, 14.934], ["Si", 3.552, 5.48, 16.47], ["Ti", 0.952, 0.462, 16.481], ["Si", 4.681, 2.93, 16.552], ["Si", 2.235, 2.599, 17.053], ["Ti", 1.096, 5.05, 17.059], ["Si", 3.401, 0.067, 17.103], ["Si", 4.688, 1.44, 18.791], ["Ti", 3.52, 3.917, 18.811], ["Si", 2.347, 6.396, 18.83], ["Si", 4.791, 6.057, 19.343], ["Ti", 2.247, 1.047, 19.37], ["Si", 1.075, 3.531, 19.397], ["Si", 2.347, 4.924, 21.059], ["Ti", 6.061, 7.401, 21.091], ["Si", 3.514, 2.392, 21.125], ["Si", 1.07, 2.054, 21.634], ["Ti", 4.786, 4.529, 21.657], ["Si", 3.619, 7.006, 21.69], ["Si", 3.512, 0.921, 23.35], ["Ti", 2.346, 3.401, 23.382], ["Si", 1.176, 5.876, 23.403]], "upper_crystal": {"fills_the_heights_above_A": 23.668, "vectors_A": [[4.885, 0.0, 0.0], [1.3787, 7.4844, 0.0], [2.5475, 3.482, 2.2912]], "atoms_A": [["Ti", 3.618, 4.008, 26.246], ["Ti", 2.345, 3.398, 23.382], ["Si", 1.071, 3.523, 19.401], ["Si", 1.071, 2.053, 21.635], ["Si", 2.345, 4.924, 21.062], ["Si", 2.345, 1.871, 25.702]]}}, "run_times": ["r²SCAN relaxation between two leads, in our DFT code (90 atoms): 16 s on one H200.", "r²SCAN relaxation of a bicrystal and its third vector, in our DFT code, 2 runs (144 atoms): 173 to 300 s each on 32 vCPUs (AMD EPYC 9755, Intel Xeon).", "r²SCAN relaxation between two leads, in our DFT code, 2 runs (90 to 180 atoms): 128 to 696 s each on 32 vCPUs (AMD EPYC 9755, Intel Xeon).", "r²SCAN transmission in our DFT code, 2 runs (132 to 264 atoms): 889 to 3,407 s each on 32 vCPUs (AMD EPYC).", "PBEsol transmission in our DFT code, 2 runs (132 to 264 atoms): 740 to 2,789 s each on 32 vCPUs (AMD EPYC, AMD EPYC 9755).", "LAK transmission in our DFT code, 2 runs (132 to 264 atoms): 2,499 to 8,073 s each on 32 vCPUs (Intel Xeon).", "r²SCAN relaxation of a bicrystal and its third vector, in our DFT code, 2 runs (72 atoms): 118 to 178 s each on 16 vCPUs (Intel Xeon, Intel Xeon Platinum 8375C).", "r²SCAN transmission in our DFT code (132 atoms): 101 s on one H100.", "PBEsol transmission in our DFT code (132 atoms): 82 s on one H100.", "LAK transmission in our DFT code (132 atoms): 124 s on one H100."]}